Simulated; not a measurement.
{"formula": "Cu3Sn3S8", "space_group": "R-3m", "property": "core-level shift in X-ray photoemission", "of": {"line": "Sn 3d", "reference": "white tin, in space group 141"}, "method": {"name": "r²SCAN without spin–orbit coupling, with a core electron lifted to the Fermi level on one atom in a supercell of 56 atoms, and the valence electrons relaxed (ΔSCF). Our own script subtracts the reference crystal's result", "program": "VASP 6.6.1", "known_error": "Our only tests on magnets were ten lines of Fe, Co, Ni, NiO, Co₃Sn₂S₂, CuBi₂O₄ and VN (to which r²SCAN gives moments), of which divalent Cu's lay 1.5 eV below the measured one, and the others from 0.7 below to 0.4 above, while in ionic oxides without moments most lines were about 1 eV too high."}, "notes": ["A positive shift is a higher binding energy than the reference's. The initial-state part is from the level's depth in the ground state, and the screening part is positive where the hole is screened less well than in the reference. Satellites, vibrations and surfaces are left out.", "The level's depth is from the crystal's own cell, and the screening part from two runs of the supercell with the same settings, with the hole and without. There the hole's atom is a species of its own, and the others may have softer PAW files.", "The reference was calculated at its measured structure.", "The remaining notes are on the crystal's structure and ground state.", "r²SCAN can give a metal moments that are too large, or that the real one lacks, and can choose the wrong order."], "caution": "The crystal's structure or ground state is in some doubt; see the notes after the results.", "structure": {"cell": {"a": 7.354, "c": 17.724}, "sites": [["Cu", "3a", 0, 0, 0], ["Cu", "6c", 0, 0, 0.3881], ["Sn", "9d", 0.5, 0, 0.5], ["S", "6c", 0, 0, 0.2516], ["S", "18h", 0.1583, 0.8417, 0.0821]], "relaxed_in": "r²SCAN", "starting_structure": "a calculated one from the Alexandria database"}, "values": {"binding_energy_from_the_fermi_level_eV": 485.91, "binding_energy_shift_eV": 1.01, "initial_state_part_eV": 0.48, "screening_part_eV": 0.52, "counted_from": "the Fermi level", "reference_counted_from": "the Fermi level"}, "ground_state": {"method": "r²SCAN", "program": "our DFT code", "energy_above_hull_meV_per_atom": 28, "magnetic_order": "ferromagnetic"}, "notes_on_the_results": {"notes": ["The spins were started in the crystal's ferromagnetic order. The reference, white tin, is calculated with no moments allowed, so any shift includes what the moments themselves do.", "The remaining notes are on the crystal's structure and ground state.", "The Cu ions lie on a symmetry axis and, by a rough count from the net moment, may have their d level partly filled. Uniform strains that split it led to no clearly lower state, but no run started from a Jahn–Teller distortion that alternates from ion to ion. So r²SCAN could have missed a gap that needs such a distortion, or an order of the orbitals or charges."]}, "run_times": {"this_property": ["VASP, r²SCAN ground state with its core levels, 2 runs: 51 s (2 atoms, 4,320 k-points) and 6.5 min (14 atoms, 7×7×7 k-mesh, spin-polarised) on 16 vCPUs (AMD EPYC).", "VASP, r²SCAN ΔSCF core-level binding energy from a ground state and a core-hole run, 2 runs (3×3×3 k-mesh): 2.8 min (32 atoms) and 23 min (56 atoms, spin-polarised) on 16 vCPUs (AMD EPYC).", "Together these used 8.8 vCPU-hours.", "Its runs, timed or not, include those on its reference."]}}